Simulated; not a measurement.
{"formula": "K3PuZr2Te6", "space_group": "C2/m", "property": "band gap", "method": {"name": "HSE06, without phonons or spin–orbit coupling", "program": "dft", "known_error": "In our tests HSE06 left no gap in two magnets that are measured to have one of about 1 eV or more."}, "notes": ["The calculation keeps the crystal's symmetry, so it could miss a gap that needs orbitals or charges to order, or atoms to pair.", "The remaining notes are on the crystal's structure and ground state.", "A partly filled 5f shell has several states in r²SCAN, and a calculation can end in one that is up to 0.1 eV per atom above the lowest, with another gap and another ranking of the magnetic orders. In our tests, r²SCAN's volumes for metals with moments on plutonium ran from 6% too small to 10% too large.", "The ground state's moments on plutonium are the spins alone, without the orbital moments that spin–orbit coupling brings. The real moments on plutonium, and their order, may be quite different, and in many such metals they vanish.", "DFT can miss strong correlation in the 5f bands of plutonium, so the real states at the Fermi level may be quite different.", "r²SCAN+rVV10 can give a metal moments that are too large, or that the real one lacks, and can choose the wrong order."], "caution": "The crystal's structure or ground state is in some doubt; see the notes after the results.", "structure": {"cell": {"a": 7.481, "b": 12.974, "c": 8.538, "beta": 107.08}, "sites": [["K", "2a", 0, 0, 0], ["K", "4g", 0, 0.3398, 0], ["Pu", "2d", 0, 0.5, 0.5], ["Zr", "4h", 0, 0.1682, 0.5], ["Te", "4i", 0.2176, 0, 0.7063], ["Te", "8j", 0.2457, 0.3247, 0.7096]], "relaxed_in": "r²SCAN+rVV10", "starting_structure": "a calculated one from the Alexandria database"}, "values": {"band_gap_eV": 0.0}, "ground_state": {"method": "r²SCAN+rVV10", "program": "dft", "energy_above_hull_meV_per_atom": 12, "band_gap_eV": 0.0, "band_gap_with_spin_orbit_eV": 0.0, "magnetic_order": "antiferromagnetic", "kind_of_order_is_decided_in_this_method": false}, "notes_on_the_results": {"notes": ["The remaining notes are on the crystal's structure and ground state.", "The magnetic order is undecided, since the lowest states are too close to rank with confidence.", "Spin–orbit coupling takes the ground state's density of states at the Fermi level from 0.34 to 0.43 per eV per atom."]}, "run_times": {"this_property": ["HSE06 single point with band energies, with its SCF unconverged (24 atoms, 12 k-points, bands at 8 k-points, spin-polarised): 3.9 min on 32 vCPUs (Intel Xeon).", "HSE06 single point with band energies, 2 runs (24 atoms, 12 k-points, bands at 8 k-points, spin-polarised): 69 to 70 min each on 32 vCPUs (Intel Xeon).", "PBEsol+U single point, 3 runs (24 atoms, 4 k-points, spin-polarised): 57 s to 14 min each on 4 vCPUs (Intel Xeon), summing to 17 min.", "PBEsol+U search for the lowest filling of the orbitals (24 atoms, 4 k-points, spin-polarised, light settings): 3.7 min on 4 vCPUs (Intel Xeon).", "Together these used 78 vCPU-hours."]}}